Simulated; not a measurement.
{"formula": "Cu2MnSnTe2S2", "space_group": "C2", "property": "altermagnetism and spin splitting", "method": {"name": "r²SCAN", "program": "dft", "known_error": "Its classing of a given order agreed with a second analysis for all 137 antiferromagnets in our tests, so it is as sure as the calculated order and structure."}, "notes": ["The values leave out spin–orbit coupling.", "The remaining notes are on the crystal's structure and ground state.", "r²SCAN can choose the wrong magnetic order, or give one to a crystal that really has none."], "caution": "The crystal's structure or ground state is in some doubt; see the notes after the results.", "values": {"is_altermagnet": false, "largest_spin_moment_within_a_sphere_μB": 4.16}, "structure": {"cell": {"a": 12.873, "b": 5.808, "c": 5.839, "beta": 116.17}, "sites": [["Cu", "4c", 0.2499, 0, 0.3007], ["Mn", "2a", 0, 0.4508, 0], ["Sn", "2b", 0, 0.0262, 0.5], ["Te", "4c", 0.1405, 0.7433, 0.8964], ["S", "4c", 0.1335, 0.2531, 0.3818]], "relaxed_in": "r²SCAN", "starting_structure": "a calculated one from the Open Quantum Materials Database"}, "ground_state": {"method": "r²SCAN", "program": "dft", "energy_above_hull_meV_per_atom": 72, "magnetic_order": "antiferromagnetic"}, "notes_on_the_results": {"notes": ["In the calculated order, spins are parallel out to 5.81 Å, and opposed in all of the Mn–Mn pairs at 5.84 Å and in none at 7.06 Å. The real crystal's pattern can be another.", "It isn't an altermagnet, since a translation takes one spin's atoms to the other's, which makes the two spins' bands the same at every k-point. None of the orders that were searched is one.", "The remaining notes are on the crystal's structure and ground state.", "Without a U, the gap in r²SCAN of a compound with moments on an open d shell can be several times too narrow."]}}